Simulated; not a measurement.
{"formula": "Rb2CrCl4", "space_group": "I4/mmm", "property": "Bader charges", "method": {"name": "r²SCAN+U+rVV10 (U = 1 eV on Cr), with Bader's analysis of the density", "program": "our DFT code", "known_error": "In our tests on over 100 crystals, our DFT code's and VASP's mean charges of an element differed by 0.01 e in the median, and by about 0.3 e at most, in perchlorates, where our DFT code's match a calculation with all the electrons."}, "notes": ["A Bader charge is not an oxidation state: in a salt it's usually smaller, and in an alloy it also counts how the atoms share the space.", "Our own script averages the atoms' charges, and gives any maximum of the density on a bond between two like atoms of a non-metal or metalloid to those atoms.", "Electrons between the atoms, as in an electride, count as an atom's unless the density has a maximum there.", "The remaining notes are on the crystal's structure and ground state.", "r²SCAN+U+rVV10 can choose the wrong magnetic order, or give one to a crystal that really has none."], "caution": "The crystal's structure or ground state is in some doubt; see the notes after the results.", "structure": {"cell": {"a": 5.009, "c": 15.768}, "sites": [["Rb", "4e", 0, 0, 0.36], ["Cr", "2a", 0, 0, 0], ["Cl", "4c", 0, 0.5, 0], ["Cl", "4e", 0, 0, 0.1547]], "relaxed_in": "r²SCAN+U+rVV10 (U = 1 eV on Cr)", "starting_structure": "a calculated one from the Materials Project"}, "values": {"mean_charges_e": {"Rb": 0.87, "Cr": 1.38, "Cl": -0.78}, "mean_basin_volumes_Å3": {"Rb": 27.9, "Cr": 10.9, "Cl": 31.4}}, "ground_state": {"method": "r²SCAN+U+rVV10", "program": "our DFT code", "energy_above_hull_meV_per_atom": 11, "magnetic_order": "ferromagnetic", "kind_of_order_is_decided_in_this_method": false}, "notes_on_the_results": {"notes": ["The basins leave out 3% of the cell, where the density is under 0.001 electrons per bohr³.", "The remaining notes are on the crystal's structure and ground state.", "The crystal lies 11 meV per atom above another structure of this formula, one from the Materials Project in space group Cmce.", "The magnetic order is undecided, since the lowest states are too close to rank with confidence.", "The Cr ions lie on a symmetry axis and, by a rough count from the net moment, may have their d level partly filled, and no run started from a Jahn–Teller distortion that alternates from ion to ion. So r²SCAN+U+rVV10 could have missed a gap that needs such a distortion, or an order of the orbitals or charges.", "The crystal comes out as a metal with its U, which suits insulators: a U favours moments, and an order of charges or orbitals that would open a gap can be missed."]}, "run_times": {"this_property": ["Our DFT code, r²SCAN+U+rVV10 single point with Bader charges (7 atoms, 512 k-points, spin-polarised): 18 s on 16 vCPUs (AMD EPYC)."]}}